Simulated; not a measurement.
{"material": "AlN with As on 8.33% of the anion sites, stress-free", "series": ["AlN with n As on anion sites, in a cell of 48 formula units, stress-free: the number n changes", "Wurtzites with 4 As on anion sites, in a cell of 48 formula units, stress-free: the host changes"], "method": "Plane-wave PAW DFT in our DFT code, with static nuclei, in a neutral periodic cell of 48 formula units, Al48N44As4. Structures were searched with the learned potential PET-MAD, which also proposed the steps, and relaxed on r²SCAN+rVV10's forces at the k-point (¼, ¼, ¼). Values in r²SCAN, PBEsol and LDA are each relaxed again in that functional, on its own lattice, and HSE06's are single points on the r²SCAN+rVV10 structures. Energies, gaps and charges are taken on four k-points that include Γ, after a search for lower electronic states, which also tries spin in the main method, and in the others if the gap is narrow. A gap is between the last filled and the first empty level there, a defect's included. The smooth cutoff is centred at 570 eV, or 510 eV in HSE06. The cell's size and c/a are free, and it keeps its hexagonal shape. Coordinations are Hoppe's effective ones, with their weighted bond lengths. The dopants' and vacancies' sites aren't searched again in the reversed state, so it can differ in energy. Uniform reversal is a climbing elastic band on which the columns of atoms along c are held in step. The atoms are otherwise free. A barrier is its top over the starting state. That top wasn't tested for a second unstable direction, so a lower way may lie beside it. The polarisation is half the charge that a reversal moves along c, by Berry phases. Those phases, and the images' and the reversed state's energies, are at (¼, ¼, ¼). The steepest slope is the field along c at which the band's own path would run downhill throughout. Nothing is relaxed in a field, so it only estimates the intrinsic coercive field. Real films switch by nuclei and moving walls, at lower fields. The free path holds no atoms, and its barrier depends on the cell's size. It was searched with PET-MAD, on which its way between the saddles rests. The other methods have only the saddle that is highest in the main one.", "known_errors": ["The checks against measurements give mean differences, for r²SCAN+rVV10 unless another method is named. Our marks were set beforehand. A value's is in brackets, and changes between compositions or stresses have to be within 50% of their size, with 80% going the right way.", "The polarisation, against the remanent one of AlScN, AlBN, AlYN, AlGdN, GaScN and ZnMgO films: 7% off on 15 values (mark 10%); the changes are 37% off; 6 of 6 go the right way. This met our marks.", "The steepest slope of a uniform reversal's energy against its polarisation, in stress-free cells, against alloy films' coercive fields: 4.0 times as large on 9 values (mark 50%). This missed our marks. In clamped AlScN it's 6 times. Films switch by nuclei and moving walls.", "That slope's relative changes, against those of coercive fields: the changes are 39% off; 12 of 14 go the right way. This met our marks.", "Barriers have no measured values. Other dopants weren't checked, nor the effects of vacancies.", "VASP's r²SCAN+rVV10 differs by 1% on 6 barriers (of 228 meV per formula unit on average).", "In undoped crystals, on 24 barriers (of 409 meV per formula unit on average), the differences from the RPA are 3% for r²SCAN+rVV10, 4% for r²SCAN, 8% for PBEsol, 4% for LDA and 2% for HSE06.", "The free path is searched twice, the second time harder, and the lower sound one is kept. ", "Our DFT code warns that the Berry phases' mesh is coarse, but 2×2×4 k-points changed 7 polarisations by 0.2% at most.", "Another quasi-random arrangement of the dopants changed 12 uniform barriers by 4% on average, and 19 meV per formula unit at most."], "starting_state": {"r²SCAN+rVV10": {"a_A": 3.176, "c_A": 5.083, "c_over_a": 1.6, "mean_u": 0.3824, "least_and_most_buckling_of_a_column_A": [0.16, 0.68], "volume_per_cation_site_A3": 22.2, "by_element": {"Al": {"coordination": 3.7, "bond_A": 1.911, "bader_charge_e": 2.48}, "N": {"coordination": 4.0, "bond_A": 1.906, "bader_charge_e": -2.5}, "As": {"coordination": 4.4, "bond_A": 2.328, "bader_charge_e": -2.31}}}, "gap_eV": {"r²SCAN+rVV10": 3.67, "HSE06": 4.24}}, "uniform_reversal": {"by the layered hexagonal structure": {"motion": "Each buckled layer flattens, and buckles the other way.", "barrier_meV_per_formula_unit": {"r²SCAN+rVV10": 363.4, "r²SCAN": 370.6, "PBEsol": 322.6, "LDA": 326.0, "HSE06": 361.3}, "polarisation_uC_per_cm2": {"r²SCAN+rVV10": 125.5, "r²SCAN": 125.3, "PBEsol": 124.6, "LDA": 126.6}, "steepest_slope_as_a_field_there_and_back_MV_per_cm": {"r²SCAN+rVV10": [65.0, 65.3], "r²SCAN": [68.4, 67.6], "PBEsol": [58.3, 58.8], "LDA": [59.3, 59.3]}, "reversed_state's_energy_meV_per_formula_unit": {"r²SCAN+rVV10": 0.0, "r²SCAN": 0.0, "PBEsol": 0.0, "LDA": 0.0}, "r²SCAN+rVV10": {"anions'_mean_travel_against_the_cations_A": 1.196, "effective_charge_of_an_anion_over_that_travel_e": -2.91, "images": {"charge_switched_uC_per_cm2": [0.0, 5.3, 13.1, 24.3, 49.3, 87.2, 123.9, 163.9, 201.6, 226.4, 237.8, 245.6, 251.0], "energy_meV_per_formula_unit": [0.0, 20.6, 87.1, 183.6, 310.0, 363.7, 343.5, 363.7, 310.6, 187.5, 89.0, 21.6, 0.0], "largest_force_left_eV_per_A": 0.05}}, "top": {"r²SCAN+rVV10": {"a_A": 3.39, "c_A": 4.278, "c_over_a": 1.262, "mean_u": 0.4674, "least_and_most_buckling_of_a_column_A": [0.04, 0.16], "volume_per_cation_site_A3": 21.28, "by_element": {"Al": {"coordination": 4.0, "bond_A": 1.94, "bader_charge_e": 2.5}, "N": {"coordination": 4.2, "bond_A": 1.934, "bader_charge_e": -2.51}, "As": {"coordination": 4.9, "bond_A": 2.343, "bader_charge_e": -2.36}}}, "gap_eV": {"r²SCAN+rVV10": 2.23, "HSE06": 2.79}}}}, "lowest_free_path_found": {"search": "PET-MAD relaxed 10 paths, towards 1 reversed state. The one that was kept, by its r²SCAN+rVV10 top, began as the route by the layered hexagonal structure, taken by single columns. It has 21 high summits in PET-MAD, of which r²SCAN+rVV10 refined 2.", "barrier_meV_per_formula_unit": {"r²SCAN+rVV10": 84.0, "r²SCAN": 80.8, "PBEsol": 82.5, "LDA": 85.4, "HSE06": 81.7}, "r²SCAN+rVV10": {"barrier_eV_per_cell": 4.03, "barrier_over_the_lowest_uniform_one": 0.23, "columns_at_the_top": {"under a fifth of the way": 17, "on their way": 2, "over four fifths of the way": 5}}, "top": {"r²SCAN+rVV10": {"a_A": 3.187, "c_A": 5.138, "c_over_a": 1.612, "mean_u": 0.4402, "least_and_most_buckling_of_a_column_A": [-0.7, 0.71], "volume_per_cation_site_A3": 22.6, "by_element": {"Al": {"coordination": 3.7, "bond_A": 1.905, "bader_charge_e": 2.48}, "N": {"coordination": 3.9, "bond_A": 1.9, "bader_charge_e": -2.5}, "As": {"coordination": 4.3, "bond_A": 2.325, "bader_charge_e": -2.31}}}, "gap_eV": {"r²SCAN+rVV10": 3.33, "HSE06": 3.88}}}, "changes": {"from": "AlN, stress-free", "the barrier to uniform reversal by the layered hexagonal structure, in meV per formula unit": {"r²SCAN+rVV10": 137.2, "r²SCAN": 135.8, "PBEsol": 128.1, "LDA": 131.9, "HSE06": 137.7, "methods_agree_on_the_sign": "yes"}, "the barrier on the lowest free path found, in meV per formula unit": {"r²SCAN+rVV10": -11.0, "r²SCAN": -10.6, "PBEsol": -10.0, "LDA": -10.6, "HSE06": -10.3, "methods_agree_on_the_sign": "yes"}, "the polarisation that reverses by the layered hexagonal structure, in μC/cm²": {"r²SCAN+rVV10": -9.5, "r²SCAN": -9.4, "PBEsol": -9.2, "LDA": -9.4, "methods_agree_on_the_sign": "yes"}}, "r²SCAN+rVV10_structure_at_the_top_by_the_layered_hexagonal_structure": {"cell_A": [[10.169, 0.0, 0.0], [0.0, 11.742, 0.0], [0.0, 0.0, 8.556]], "fractional_positions": {"Al": "0.0093 0.0137 0.9802; 0.1537 0.2683 0.9798; 0.0081 0.1785 0.2299; 0.1691 0.4285 0.2292; 0.0093 0.0137 0.4802; 0.1537 0.2683 0.4798; 0.0081 0.1785 0.7299; 0.1691 0.4285 0.7292; 0.9975 0.4882 0.9792; 0.1586 0.7382 0.9799; 0.0130 0.6483 0.2298; 0.1573 0.9030 0.2303; 0.9975 0.4882 0.4792; 0.1586 0.7382 0.4799; 0.0130 0.6483 0.7298; 0.1574 0.9030 0.7303; 0.3333 0.9365 0.9823; 0.5131 0.2684 0.9798; 0.3334 0.2063 0.2162; 0.4976 0.4285 0.2292; 0.3333 0.9365 0.4820; 0.5130 0.2684 0.4799; 0.3334 0.2061 0.7162; 0.4975 0.4285 0.7292; 0.3333 0.5082 0.9791; 0.5080 0.7381 0.9798; 0.3333 0.6720 0.2293; 0.5094 0.9029 0.2303; 0.3333 0.5082 0.4791; 0.5080 0.7381 0.4799; 0.3333 0.6719 0.7293; 0.5093 0.9030 0.7302; 0.6573 0.0137 0.9802; 0.8334 0.2447 0.9793; 0.6586 0.1786 0.2299; 0.8334 0.4084 0.2290; 0.6573 0.0137 0.4803; 0.8334 0.2447 0.4793; 0.6586 0.1786 0.7299; 0.8334 0.4084 0.7290; 0.6691 0.4881 0.9792; 0.8333 0.7105 0.9663; 0.6536 0.6483 0.2298; 0.8333 0.9802 0.2321; 0.6691 0.4881 0.4792; 0.8333 0.7104 0.4663; 0.6536 0.6483 0.7298; 0.8333 0.9802 0.7321", "N": "0.0181 0.0186 0.2134; 0.1645 0.2708 0.2111; 0.0043 0.1824 0.4627; 0.1699 0.4272 0.4620; 0.0181 0.0186 0.7134; 0.1645 0.2707 0.7112; 0.0043 0.1824 0.9627; 0.1700 0.4272 0.9620; 0.9967 0.4895 0.2120; 0.1624 0.7342 0.2127; 0.0022 0.6459 0.4612; 0.1485 0.8981 0.4634; 0.9967 0.4895 0.7120; 0.1624 0.7343 0.7127; 0.0022 0.6459 0.9612; 0.1486 0.8981 0.9635; 0.3333 0.9357 0.2138; 0.5023 0.2709 0.2112; 0.4967 0.4272 0.4620; 0.3333 0.9359 0.7136; 0.5023 0.2708 0.7112; 0.4967 0.4272 0.9620; 0.3333 0.5066 0.2126; 0.5042 0.7342 0.2127; 0.3333 0.6710 0.4625; 0.5182 0.8980 0.4634; 0.3333 0.5066 0.7126; 0.5042 0.7342 0.7127; 0.3333 0.6710 0.9625; 0.5181 0.8980 0.9634; 0.6485 0.0187 0.2134; 0.8334 0.2456 0.2125; 0.6624 0.1825 0.4627; 0.8334 0.4101 0.4625; 0.6485 0.0186 0.7135; 0.8334 0.2456 0.7124; 0.6624 0.1825 0.9627; 0.8334 0.4101 0.9625; 0.6700 0.4895 0.2120; 0.6644 0.6458 0.4611; 0.8333 0.9810 0.4636; 0.6700 0.4894 0.7120; 0.6644 0.6458 0.9611; 0.8333 0.9809 0.9636", "As": "0.3334 0.1348 0.4619; 0.3334 0.1348 0.9620; 0.8333 0.7819 0.2121; 0.8333 0.7819 0.7120"}}, "run_times": ["one route's r²SCAN+rVV10 relaxations and elastic bands in our DFT code, with starts and steps from PET-MAD (96 atoms): 958 s on 8 vCPUs (AMD EPYC 9755).", "a search for paths with PET-MAD, and its r²SCAN+rVV10 saddles in our DFT code, 2 runs (96 atoms): 2,826 to 5,745 s each on 16 vCPUs (AMD EPYC 9755, Intel Xeon 6975P-C).", "r²SCAN+rVV10 single points in our DFT code, with a search for lower electronic states and Bader charges (96 atoms): 450 s on 8 vCPUs (AMD EPYC 9755).", "the phases, bands and saddle relaxed again in r²SCAN, in our DFT code, with steps from PET-MAD (96 atoms): 494 s on 8 vCPUs (AMD EPYC 9755).", "r²SCAN single points in our DFT code, with a search for lower electronic states (96 atoms): 116 s on 8 vCPUs (AMD EPYC 9755).", "the phases, bands and saddle relaxed again in PBEsol, in our DFT code, with steps from PET-MAD (96 atoms): 608 s on 8 vCPUs (AMD EPYC 9755).", "PBEsol single points in our DFT code, with a search for lower electronic states (96 atoms): 59 s on 8 vCPUs (AMD EPYC 9755).", "the phases, bands and saddle relaxed again in LDA, in our DFT code, with steps from PET-MAD (96 atoms): 417 s on 8 vCPUs (AMD EPYC 9755).", "LDA single points in our DFT code, with a search for lower electronic states (96 atoms): 69 s on 8 vCPUs (AMD EPYC 9755).", "HSE06 single points in our DFT code, with a search for lower electronic states (96 atoms): 44 s on one H100.", "r²SCAN+rVV10 single points in our DFT code, with a search for lower electronic states and Berry phases (96 atoms): 153 s on 8 vCPUs (AMD EPYC 9755).", "r²SCAN single points in our DFT code, with a search for lower electronic states and Berry phases (96 atoms): 151 s on 8 vCPUs (AMD EPYC 9755).", "PBEsol single points in our DFT code, with a search for lower electronic states and Berry phases (96 atoms): 124 s on 8 vCPUs (AMD EPYC 9755).", "LDA single points in our DFT code, with a search for lower electronic states and Berry phases (96 atoms): 96 s on 8 vCPUs (AMD EPYC 9755)."]}